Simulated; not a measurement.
{"material": "amorphous Zn₀.₈La₀.₂O₁.₁ on GaN", "family": "amorphous insulators on GaN and silicon carbide", "design": {"channel": "GaN", "host": "Zn", "guest": "La", "share": 0.2, "nitrogen": 0}, "what": "one periodic stack of amorphous Zn₀.₈La₀.₂O₁.₁ and GaN(0001), with two interfaces", "formula": "Ga120La12Zn48H18N120O75", "method": "Quenched from the melt with the learned potential PET-MAD, and partly relaxed in r²SCAN with the channel's inner planes held. The barriers use this stack's line-up, HSE06 edges for the channel, and dielectric-dependent PBE0 edges for the vibrating glass. The channel is two mirrored halves, whose backs are capped with hydrogen and face each other across a gap.", "check_against_measurements": {"summary": "Barriers for holes were compared with 18 photoemission values from three groups, mostly of simple oxides on GaN. A change of insulator within one group's values was 0.63 eV off, against 1.03 eV for predicting no change, but among the metal oxides alone it was hardly better than predicting no change. Barriers for electrons failed the same check (1.6 eV off, no better than no change), and oxynitrides, the interface's own dipole and the other properties are unchecked.", "properties": {"barrier for holes": {"bar": "missed, with an error in a change of 0.63 eV, where 0.5 was allowed and predicting no change gives 1.03", "least_change_taken_as_resolved": "0.65 eV"}}, "failed": {"barrier for electrons": "an error in a change of 1.63 eV, against a bar of 0.50 and 1.60 for predicting no change"}}, "known_limit": "Against 12 measured cases on GaN and SiC, ten of this method's conduction edges were within about 0.8 eV, as often high as low. MgO's was about 3 eV too low, and that of an oxide of Al and Ti 1.5 eV too high. So a change in the barrier for electrons between insulators was no better than predicting none.", "caveats": ["By our own rule, a cell is partly crystallised if its cations' strongest Bragg peak is over half a perfect crystal's. Glassy ones have 0.15 to 0.4 of it, and some lie between.", "The hybrid's gaps of these glasses can miss those of real films by about 2 eV either way. Silica's is 9.9 eV against a measured 8.9 (Afanas'ev and Stesmans, 2000), and MgO's barriers on GaN are 2.3 eV for holes and 0.1 for electrons, against a measured 1.2 and 2.8 (Supardan and colleagues, 2019)."], "against_photoemission": "This very pair wasn't compared. In the check's ZnO on GaN, the barrier for holes is 0.71 eV below one group's measured value. This design may miss by another amount.", "quench_ps": 13.8, "partly_crystallised": false, "strongest_bragg_peak_of_the_cations": 0.253, "barriers_ev": {"electrons": -0.153, "holes": 0.635}, "r2scan_gap_at_one_k_point_ev": 1.995, "largest_force_left_ev_angstrom": 0.243, "structure_from_learned_potential": {"lattice_angstrom": [[9.567, 5.524, 0.0], [-9.567, 5.524, 0.0], [0.0, 0.0, 47.525]], "sites_fractional": [["Ga", 0.007, 0.5057, 0.5879], ["Ga", 0.1712, 0.837, 0.5884], ["Ga", 0.9988, 0.0012, 0.5893], ["Ga", 0.1695, 0.336, 0.5903], ["Ga", 0.3384, 0.6715, 0.5911], ["Ga", 0.3372, 0.1715, 0.5892], ["Ga", 0.5063, 0.5056, 0.5943], ["Ga", 0.6687, 0.8346, 0.5904], ["Ga", 0.5051, 0.005, 0.5888], ["Ga", 0.6739, 0.3386, 0.5915], ["Ga", 0.8373, 0.6671, 0.5911], ["Ga", 0.8385, 0.1701, 0.5888], ["N", 0.1739, 0.6724, 0.5759], ["N", 0.3376, 0.0048, 0.5763], ["N", 0.1681, 0.1681, 0.5769], ["N", 0.3395, 0.5039, 0.5782], ["N", 0.5038, 0.8368, 0.5769], ["N", 0.5063, 0.3394, 0.5783], ["N", 0.67, 0.6677, 0.5781], ["N", 0.8335, 0.0009, 0.5762], ["N", 0.6713, 0.1723, 0.5766], ["N", 0.8368, 0.5025, 0.5767], ["N", 0.0021, 0.8347, 0.5768], ["N", 0.0049, 0.3367, 0.5761], ["Ga", 0.1682, 0.6675, 0.5352], ["Ga", 0.3339, 0.0007, 0.5353], ["Ga", 0.1667, 0.1669, 0.5357], ["Ga", 0.3349, 0.5007, 0.5366], ["Ga", 0.5004, 0.8333, 0.5358], ["Ga", 0.5015, 0.3352, 0.5365], ["Ga", 0.6666, 0.6661, 0.5365], ["Ga", 0.8329, 0.9997, 0.5354], ["Ga", 0.6674, 0.168, 0.5356], ["Ga", 0.8331, 0.5002, 0.5357], ["Ga", 0.9997, 0.833, 0.5357], ["Ga", 0.0009, 0.3335, 0.5353], ["N", 0.0, 0.5, 0.5223], ["N", 0.1667, 0.8333, 0.5223], ["N", 0.0, 0.0, 0.5223], ["N", 0.1667, 0.3333, 0.5223], ["N", 0.3333, 0.6667, 0.5223], ["N", 0.3333, 0.1667, 0.5223], ["N", 0.5, 0.5, 0.5223], ["N", 0.6667, 0.8333, 0.5223], ["N", 0.5, 0.0, 0.5223], ["N", 0.6667, 0.3333, 0.5223], ["N", 0.8333, 0.6667, 0.5223], ["N", 0.8333, 0.1667, 0.5223], ["Ga", 0.0, 0.5, 0.4811], ["Ga", 0.1667, 0.8333, 0.4811], ["Ga", 0.0, 0.0, 0.4811], ["Ga", 0.1667, 0.3333, 0.4811], ["Ga", 0.3333, 0.6667, 0.4811], ["Ga", 0.3333, 0.1667, 0.4811], ["Ga", 0.5, 0.5, 0.4811], ["Ga", 0.6667, 0.8333, 0.4811], ["Ga", 0.5, 0.0, 0.4811], ["Ga", 0.6667, 0.3333, 0.4811], ["Ga", 0.8333, 0.6667, 0.4811], ["Ga", 0.8333, 0.1667, 0.4811], ["N", 0.1667, 0.6667, 0.4676], ["N", 0.3333, 1.0, 0.4676], ["N", 0.1667, 0.1667, 0.4676], ["N", 0.3333, 0.5, 0.4676], ["N", 0.5, 0.8333, 0.4676], ["N", 0.5, 0.3333, 0.4676], ["N", 0.6667, 0.6667, 0.4676], ["N", 0.8333, 1.0, 0.4676], ["N", 0.6667, 0.1667, 0.4676], ["N", 0.8333, 0.5, 0.4676], ["N", 0.0, 0.8333, 0.4676], ["N", 1.0, 0.3333, 0.4676], ["Ga", 0.1667, 0.6667, 0.4264], ["Ga", 0.3333, 1.0, 0.4264], ["Ga", 0.1667, 0.1667, 0.4264], ["Ga", 0.3333, 0.5, 0.4264], ["Ga", 0.5, 0.8333, 0.4264], ["Ga", 0.5, 0.3333, 0.4264], ["Ga", 0.6667, 0.6667, 0.4264], ["Ga", 0.8333, 1.0, 0.4264], ["Ga", 0.6667, 0.1667, 0.4264], ["Ga", 0.8333, 0.5, 0.4264], ["Ga", 0.0, 0.8333, 0.4264], ["Ga", 1.0, 0.3333, 0.4264], ["N", 0.0, 0.5, 0.413], ["N", 0.1667, 0.8333, 0.413], ["N", 0.0, 0.0, 0.413], ["N", 0.1667, 0.3333, 0.413], ["N", 0.3333, 0.6667, 0.413], ["N", 0.3333, 0.1667, 0.413], ["N", 0.5, 0.5, 0.413], ["N", 0.6667, 0.8333, 0.413], ["N", 0.5, 0.0, 0.413], ["N", 0.6667, 0.3333, 0.413], ["N", 0.8333, 0.6667, 0.413], ["N", 0.8333, 0.1667, 0.413], ["Ga", 0.0, 0.5, 0.3718], ["Ga", 0.1667, 0.8333, 0.3718], ["Ga", 0.0, 0.0, 0.3718], ["Ga", 0.1667, 0.3333, 0.3718], ["Ga", 0.3333, 0.6667, 0.3718], ["Ga", 0.3333, 0.1667, 0.3718], ["Ga", 0.5, 0.5, 0.3718], ["Ga", 0.6667, 0.8333, 0.3718], ["Ga", 0.5, 0.0, 0.3718], ["Ga", 0.6667, 0.3333, 0.3718], ["Ga", 0.8333, 0.6667, 0.3718], ["Ga", 0.8333, 0.1667, 0.3718], ["N", 0.1667, 0.6667, 0.3583], ["N", 0.3333, 1.0, 0.3583], ["N", 0.1667, 0.1667, 0.3583], ["N", 0.3333, 0.5, 0.3583], ["N", 0.5, 0.8333, 0.3583], ["N", 0.5, 0.3333, 0.3583], ["N", 0.6667, 0.6667, 0.3583], ["N", 0.8333, 1.0, 0.3583], ["N", 0.6667, 0.1667, 0.3583], ["N", 0.8333, 0.5, 0.3583], ["N", 0.0, 0.8333, 0.3583], ["N", 1.0, 0.3333, 0.3583], ["H", 0.3333, 1.0, 0.3369], ["H", 0.1667, 0.1667, 0.3369], ["H", 0.3333, 0.5, 0.3369], ["H", 0.5, 0.8333, 0.3369], ["H", 0.6667, 0.6667, 0.3369], ["H", 0.6667, 0.1667, 0.3369], ["H", 0.8333, 0.5, 0.3369], ["H", 0.0, 0.8333, 0.3369], ["H", 1.0, 0.3333, 0.3369], ["Ga", 0.9968, 0.4997, 0.9996], ["Ga", 0.164, 0.83, 0.0006], ["Ga", 0.0017, 0.997, 0.0009], ["Ga", 0.1647, 0.3287, 0.0011], ["Ga", 0.334, 0.6702, 0.9996], ["Ga", 0.3365, 0.1697, 0.0017], ["Ga", 0.4967, 0.499, 0.0004], ["Ga", 0.6651, 0.8295, 0.9991], ["Ga", 0.4988, 0.0017, 0.9979], ["Ga", 0.6636, 0.3324, 0.0014], ["Ga", 0.8312, 0.665, 0.0026], ["Ga", 0.8332, 0.165, 0.0001], ["N", 0.1653, 0.6646, 0.0134], ["N", 0.3329, 0.9988, 0.013], ["N", 0.166, 0.1647, 0.0143], ["N", 0.3304, 0.4997, 0.0129], ["N", 0.5004, 0.8358, 0.0127], ["N", 0.4996, 0.3364, 0.0148], ["N", 0.662, 0.6644, 0.014], ["N", 0.8332, 0.9971, 0.0127], ["N", 0.6661, 0.165, 0.0131], ["N", 0.8326, 0.498, 0.0144], ["N", 0.9993, 0.8317, 0.0146], ["N", 0.9989, 0.3322, 0.0132], ["Ga", 0.1665, 0.6662, 0.0545], ["Ga", 0.3339, 0.9996, 0.0543], ["Ga", 0.1666, 0.1664, 0.0551], ["Ga", 0.3332, 0.5004, 0.0544], ["Ga", 0.5002, 0.8341, 0.054], ["Ga", 0.5003, 0.3342, 0.0553], ["Ga", 0.6657, 0.6666, 0.0549], ["Ga", 0.8331, 0.9993, 0.0543], ["Ga", 0.6662, 0.1658, 0.0543], ["Ga", 0.8337, 0.4996, 0.055], ["Ga", 0.0004, 0.8334, 0.0552], ["Ga", 0.9997, 0.3334, 0.0545], ["N", 0.0, 0.5, 0.0681], ["N", 0.1667, 0.8333, 0.0681], ["N", 0.0, 0.0, 0.0681], ["N", 0.1667, 0.3333, 0.0681], ["N", 0.3333, 0.6667, 0.0681], ["N", 0.3333, 0.1667, 0.0681], ["N", 0.5, 0.5, 0.0681], ["N", 0.6667, 0.8333, 0.0681], ["N", 0.5, 0.0, 0.0681], ["N", 0.6667, 0.3333, 0.0681], ["N", 0.8333, 0.6667, 0.0681], ["N", 0.8333, 0.1667, 0.0681], ["Ga", 0.0, 0.5, 0.1093], ["Ga", 0.1667, 0.8333, 0.1093], ["Ga", 0.0, 0.0, 0.1093], ["Ga", 0.1667, 0.3333, 0.1093], ["Ga", 0.3333, 0.6667, 0.1093], ["Ga", 0.3333, 0.1667, 0.1093], ["Ga", 0.5, 0.5, 0.1093], ["Ga", 0.6667, 0.8333, 0.1093], ["Ga", 0.5, 0.0, 0.1093], ["Ga", 0.6667, 0.3333, 0.1093], ["Ga", 0.8333, 0.6667, 0.1093], ["Ga", 0.8333, 0.1667, 0.1093], ["N", 0.1667, 0.6667, 0.1228], ["N", 0.3333, 1.0, 0.1228], ["N", 0.1667, 0.1667, 0.1228], ["N", 0.3333, 0.5, 0.1228], ["N", 0.5, 0.8333, 0.1228], ["N", 0.5, 0.3333, 0.1228], ["N", 0.6667, 0.6667, 0.1228], ["N", 0.8333, 1.0, 0.1228], ["N", 0.6667, 0.1667, 0.1228], ["N", 0.8333, 0.5, 0.1228], ["N", 0.0, 0.8333, 0.1228], ["N", 1.0, 0.3333, 0.1228], ["Ga", 0.1667, 0.6667, 0.1639], ["Ga", 0.3333, 1.0, 0.1639], ["Ga", 0.1667, 0.1667, 0.1639], ["Ga", 0.3333, 0.5, 0.1639], ["Ga", 0.5, 0.8333, 0.1639], ["Ga", 0.5, 0.3333, 0.1639], ["Ga", 0.6667, 0.6667, 0.1639], ["Ga", 0.8333, 1.0, 0.1639], ["Ga", 0.6667, 0.1667, 0.1639], ["Ga", 0.8333, 0.5, 0.1639], ["Ga", 0.0, 0.8333, 0.1639], ["Ga", 1.0, 0.3333, 0.1639], ["N", 0.0, 0.5, 0.1774], ["N", 0.1667, 0.8333, 0.1774], ["N", 0.0, 0.0, 0.1774], ["N", 0.1667, 0.3333, 0.1774], ["N", 0.3333, 0.6667, 0.1774], ["N", 0.3333, 0.1667, 0.1774], ["N", 0.5, 0.5, 0.1774], ["N", 0.6667, 0.8333, 0.1774], ["N", 0.5, 0.0, 0.1774], ["N", 0.6667, 0.3333, 0.1774], ["N", 0.8333, 0.6667, 0.1774], ["N", 0.8333, 0.1667, 0.1774], ["Ga", 0.0, 0.5, 0.2186], ["Ga", 0.1667, 0.8333, 0.2186], ["Ga", 0.0, 0.0, 0.2186], ["Ga", 0.1667, 0.3333, 0.2186], ["Ga", 0.3333, 0.6667, 0.2186], ["Ga", 0.3333, 0.1667, 0.2186], ["Ga", 0.5, 0.5, 0.2186], ["Ga", 0.6667, 0.8333, 0.2186], ["Ga", 0.5, 0.0, 0.2186], ["Ga", 0.6667, 0.3333, 0.2186], ["Ga", 0.8333, 0.6667, 0.2186], ["Ga", 0.8333, 0.1667, 0.2186], ["N", 0.1667, 0.6667, 0.2321], ["N", 0.3333, 1.0, 0.2321], ["N", 0.1667, 0.1667, 0.2321], ["N", 0.3333, 0.5, 0.2321], ["N", 0.5, 0.8333, 0.2321], ["N", 0.5, 0.3333, 0.2321], ["N", 0.6667, 0.6667, 0.2321], ["N", 0.8333, 1.0, 0.2321], ["N", 0.6667, 0.1667, 0.2321], ["N", 0.8333, 0.5, 0.2321], ["N", 0.0, 0.8333, 0.2321], ["N", 1.0, 0.3333, 0.2321], ["H", 0.3333, 1.0, 0.2535], ["H", 0.1667, 0.1667, 0.2535], ["H", 0.3333, 0.5, 0.2535], ["H", 0.5, 0.8333, 0.2535], ["H", 0.6667, 0.6667, 0.2535], ["H", 0.6667, 0.1667, 0.2535], ["H", 0.8333, 0.5, 0.2535], ["H", 0.0, 0.8333, 0.2535], ["H", 1.0, 0.3333, 0.2535], ["O", 0.3495, 0.1847, 0.9633], ["O", 0.0872, 0.6882, 0.6822], ["O", 0.3003, 0.9974, 0.9139], ["O", 0.2013, 0.5279, 0.9113], ["Zn", 0.3333, 0.8735, 0.8464], ["La", 0.5396, 0.458, 0.8825], ["La", 0.0273, 0.969, 0.8703], ["Zn", 0.1766, 0.5048, 0.6472], ["O", 0.8919, 0.8026, 0.7463], ["O", 0.7616, 0.9962, 0.6778], ["O", 0.0187, 0.518, 0.6264], ["Zn", 0.8409, 0.1141, 0.8852], ["Zn", 0.5789, 0.8506, 0.8876], ["O", 0.6525, 0.8504, 0.7341], ["O", 0.5501, 0.2235, 0.8908], ["Zn", 0.3087, 0.1647, 0.6965], ["Zn", 0.2202, 0.3024, 0.835], ["Zn", 0.6252, 0.1533, 0.862], ["O", 0.2029, 0.7147, 0.8211], ["O", 0.6357, 0.5849, 0.842], ["Zn", 0.1399, 0.3267, 0.8974], ["O", 0.8245, 0.0873, 0.7892], ["O", 0.5084, 0.0397, 0.8319], ["Zn", 0.0135, 0.6729, 0.6454], ["O", 0.7629, 0.3147, 0.7679], ["Zn", 0.3336, 0.8459, 0.6469], ["O", 0.6698, 0.8368, 0.6296], ["O", 0.0229, 0.9971, 0.9613], ["O", 0.1508, 0.1623, 0.7694], ["Zn", 0.6688, 0.9864, 0.946], ["La", 0.9569, 0.9648, 0.7895], ["O", 0.7314, 0.5013, 0.9106], ["O", 0.2782, 0.49, 0.7426], ["O", 0.509, 0.0052, 0.9587], ["O", 0.9995, 0.5939, 0.8656], ["O", 0.5818, 0.4921, 0.78], ["Zn", 0.3393, 0.3454, 0.6456], ["O", 0.0453, 0.1342, 0.8333], ["O", 0.3377, 0.1724, 0.6289], ["Zn", 0.9555, 0.8108, 0.9445], ["O", 0.1776, 0.8464, 0.6282], ["O", 0.9973, 0.365, 0.6708], ["La", 0.2161, 0.754, 0.9209], ["O", 0.3209, 0.4678, 0.8047], ["O", 0.6574, 0.3394, 0.9632], ["O", 0.4205, 0.8115, 0.7763], ["Zn", 0.6648, 0.5076, 0.9487], ["Zn", 0.2101, 0.3531, 0.7713], ["O", 0.7603, 0.9148, 0.8693], ["O", 0.0789, 0.6285, 0.7543], ["O", 0.5555, 0.5784, 0.7051], ["O", 0.1497, 0.8271, 0.9618], ["Zn", 0.0197, 0.7005, 0.8309], ["O", 0.3957, 0.2982, 0.8422], ["Zn", 0.2713, 0.0809, 0.7627], ["Zn", 0.5087, 0.1752, 0.6449], ["Zn", 0.3319, 0.3239, 0.9431], ["O", 0.171, 0.3356, 0.6292], ["O", 0.6876, 0.3389, 0.6315], ["O", 0.3382, 0.6829, 0.63], ["O", 0.8148, 0.4527, 0.7041], ["Zn", 0.1645, 0.0058, 0.6415], ["Zn", 0.9228, 0.2071, 0.8214], ["O", 0.3293, 0.667, 0.9603], ["Zn", 0.8308, 0.8259, 0.6461], ["O", 0.8302, 0.7513, 0.6835], ["Zn", 0.7432, 0.7589, 0.7178], ["La", 0.0626, 0.8408, 0.7087], ["La", 0.0749, 0.5023, 0.7105], ["O", 0.2959, 0.0312, 0.7247], ["La", 0.5044, 0.6656, 0.7626], ["O", 0.9105, 0.2316, 0.7239], ["O", 0.8425, 0.1721, 0.6275], ["O", 0.1204, 0.022, 0.6794], ["Zn", 0.4986, 0.0877, 0.9237], ["Zn", 0.7451, 0.6331, 0.8031], ["O", 0.4378, 0.8887, 0.6809], ["Zn", 0.6108, 0.3426, 0.7745], ["Zn", 0.7323, 0.031, 0.7157], ["O", 0.8928, 0.593, 0.7997], ["O", 0.9319, 0.8194, 0.8326], ["O", 0.4481, 0.1637, 0.7848], ["Zn", 0.3248, 0.6, 0.8795], ["O", 0.2686, 0.3028, 0.6841], ["O", 0.2537, 0.0054, 0.8531], ["O", 0.8447, 0.6642, 0.6304], ["Zn", 0.2129, 0.0167, 0.948], ["La", 0.6786, 0.4927, 0.6735], ["O", 0.2847, 0.5679, 0.6834], ["O", 0.998, 0.4924, 0.9604], ["Zn", 0.6772, 0.0149, 0.6437], ["La", 0.8085, 0.3337, 0.9318], ["Zn", 0.3496, 0.4631, 0.7077], ["O", 0.8202, 0.2302, 0.8513], ["O", 0.0084, 0.1161, 0.9043], ["Zn", 0.721, 0.7932, 0.8388], ["O", 0.6097, 0.0963, 0.7317], ["La", 0.5879, 0.0381, 0.7819], ["La", 0.5094, 0.7275, 0.6709], ["O", 0.5112, 0.5044, 0.634], ["O", 0.1614, 0.3153, 0.9609], ["Zn", 0.8936, 0.6226, 0.8919], ["O", 0.3798, 0.798, 0.8792], ["Zn", 0.4587, 0.0357, 0.7049], ["O", 0.5067, 0.6495, 0.9004], ["O", 0.9494, 0.3135, 0.9002], ["Zn", 0.4848, 0.4563, 0.8158], ["O", 0.5105, 0.0134, 0.6282], ["O", 0.4893, 0.4985, 0.9597], ["O", 0.0397, 0.3754, 0.7945], ["Zn", 0.7449, 0.2879, 0.7239], ["Zn", 0.4917, 0.6658, 0.9419], ["Zn", 0.9936, 0.141, 0.9441], ["O", 0.3105, 0.2961, 0.902], ["Zn", 0.9207, 0.2305, 0.7624], ["Zn", 0.9796, 0.414, 0.8651], ["O", 0.653, 0.0399, 0.9067], ["Zn", 0.1629, 0.4848, 0.9501], ["Zn", 0.2008, 0.5399, 0.8178], ["O", 0.1834, 0.441, 0.8562], ["Zn", 0.8619, 0.3468, 0.6435], ["Zn", 0.236, 0.7773, 0.7797], ["Zn", 0.3434, 0.1397, 0.8844], ["O", 0.838, 0.1582, 0.9604], ["Zn", 0.9759, 0.7184, 0.7668], ["La", 0.0047, 0.163, 0.6666], ["O", 0.011, 0.8015, 0.907], ["O", 0.6559, 0.8205, 0.96], ["O", 0.8205, 0.6634, 0.9645], ["O", 0.7009, 0.7839, 0.7985], ["O", 0.5018, 0.219, 0.6834], ["O", 0.9898, 0.994, 0.6284], ["Zn", 0.3847, 0.129, 0.8237], ["O", 0.1467, 0.8941, 0.7803], ["Zn", 0.9434, 0.4712, 0.7797]]}, "structure_after_r2scan": {"lattice_angstrom": [[9.567, 5.524, 0.0], [-9.567, 5.524, 0.0], [0.0, 0.0, 47.525]], "sites_fractional": [["Ga", 0.0049, 0.5043, 0.5879], ["Ga", 0.1705, 0.8357, 0.589], ["Ga", 0.9965, 0.9994, 0.5897], ["Ga", 0.1671, 0.3341, 0.5905], ["Ga", 0.3361, 0.6691, 0.5912], ["Ga", 0.3348, 0.1695, 0.5892], ["Ga", 0.5038, 0.5036, 0.5942], ["Ga", 0.6669, 0.8321, 0.5903], ["Ga", 0.503, 0.0025, 0.5889], ["Ga", 0.6712, 0.3361, 0.5913], ["Ga", 0.836, 0.6654, 0.5912], ["Ga", 0.8358, 0.1673, 0.5891], ["N", 0.1724, 0.6711, 0.576], ["N", 0.3362, 0.0033, 0.5763], ["N", 0.166, 0.1665, 0.5769], ["N", 0.3374, 0.502, 0.578], ["N", 0.5018, 0.8345, 0.5768], ["N", 0.504, 0.3376, 0.5782], ["N", 0.6685, 0.6656, 0.5779], ["N", 0.8316, 0.999, 0.5761], ["N", 0.6692, 0.17, 0.5765], ["N", 0.8347, 0.5005, 0.5765], ["N", 0.0016, 0.8336, 0.5769], ["N", 0.0025, 0.3349, 0.5762], ["Ga", 0.1681, 0.6675, 0.5353], ["Ga", 0.3337, 0.0006, 0.5354], ["Ga", 0.1664, 0.1668, 0.5358], ["Ga", 0.3346, 0.5006, 0.5367], ["Ga", 0.5001, 0.8331, 0.5358], ["Ga", 0.5012, 0.3351, 0.5366], ["Ga", 0.6665, 0.6659, 0.5366], ["Ga", 0.8328, 0.9997, 0.5355], ["Ga", 0.6672, 0.1677, 0.5357], ["Ga", 0.8329, 0.5001, 0.5357], ["Ga", 0.9997, 0.833, 0.5359], ["Ga", 0.0006, 0.3333, 0.5355], ["N", 0.0, 0.5, 0.5223], ["N", 0.1667, 0.8333, 0.5223], ["N", 0.0, 0.0, 0.5223], ["N", 0.1667, 0.3333, 0.5223], ["N", 0.3333, 0.6667, 0.5223], ["N", 0.3333, 0.1667, 0.5223], ["N", 0.5, 0.5, 0.5223], ["N", 0.6667, 0.8333, 0.5223], ["N", 0.5, 0.0, 0.5223], ["N", 0.6667, 0.3333, 0.5223], ["N", 0.8333, 0.6667, 0.5223], ["N", 0.8333, 0.1667, 0.5223], ["Ga", 0.0, 0.5, 0.4811], ["Ga", 0.1667, 0.8333, 0.4811], ["Ga", 0.0, 0.0, 0.4811], ["Ga", 0.1667, 0.3333, 0.4811], ["Ga", 0.3333, 0.6667, 0.4811], ["Ga", 0.3333, 0.1667, 0.4811], ["Ga", 0.5, 0.5, 0.4811], ["Ga", 0.6667, 0.8333, 0.4811], ["Ga", 0.5, 0.0, 0.4811], ["Ga", 0.6667, 0.3333, 0.4811], ["Ga", 0.8333, 0.6667, 0.4811], ["Ga", 0.8333, 0.1667, 0.4811], ["N", 0.1667, 0.6667, 0.4676], ["N", 0.3333, 1.0, 0.4676], ["N", 0.1667, 0.1667, 0.4676], ["N", 0.3333, 0.5, 0.4676], ["N", 0.5, 0.8333, 0.4676], ["N", 0.5, 0.3333, 0.4676], ["N", 0.6667, 0.6667, 0.4676], ["N", 0.8333, 1.0, 0.4676], ["N", 0.6667, 0.1667, 0.4676], ["N", 0.8333, 0.5, 0.4676], ["N", 0.0, 0.8333, 0.4676], ["N", 1.0, 0.3333, 0.4676], ["Ga", 0.1667, 0.6667, 0.4264], ["Ga", 0.3333, 1.0, 0.4264], ["Ga", 0.1667, 0.1667, 0.4264], ["Ga", 0.3333, 0.5, 0.4264], ["Ga", 0.5, 0.8333, 0.4264], ["Ga", 0.5, 0.3333, 0.4264], ["Ga", 0.6667, 0.6667, 0.4264], ["Ga", 0.8333, 1.0, 0.4264], ["Ga", 0.6667, 0.1667, 0.4264], ["Ga", 0.8333, 0.5, 0.4264], ["Ga", 0.0, 0.8333, 0.4264], ["Ga", 1.0, 0.3333, 0.4264], ["N", 0.0, 0.5, 0.413], ["N", 0.1667, 0.8333, 0.413], ["N", 0.0, 0.0, 0.413], ["N", 0.1667, 0.3333, 0.413], ["N", 0.3333, 0.6667, 0.413], ["N", 0.3333, 0.1667, 0.413], ["N", 0.5, 0.5, 0.413], ["N", 0.6667, 0.8333, 0.413], ["N", 0.5, 0.0, 0.413], ["N", 0.6667, 0.3333, 0.413], ["N", 0.8333, 0.6667, 0.413], ["N", 0.8333, 0.1667, 0.413], ["Ga", 0.0, 0.5, 0.3718], ["Ga", 0.1667, 0.8333, 0.3718], ["Ga", 0.0, 0.0, 0.3718], ["Ga", 0.1667, 0.3333, 0.3718], ["Ga", 0.3333, 0.6667, 0.3718], ["Ga", 0.3333, 0.1667, 0.3718], ["Ga", 0.5, 0.5, 0.3718], ["Ga", 0.6667, 0.8333, 0.3718], ["Ga", 0.5, 0.0, 0.3718], ["Ga", 0.6667, 0.3333, 0.3718], ["Ga", 0.8333, 0.6667, 0.3718], ["Ga", 0.8333, 0.1667, 0.3718], ["N", 0.1667, 0.6667, 0.3583], ["N", 0.3333, 1.0, 0.3583], ["N", 0.1667, 0.1667, 0.3583], ["N", 0.3333, 0.5, 0.3583], ["N", 0.5, 0.8333, 0.3583], ["N", 0.5, 0.3333, 0.3583], ["N", 0.6667, 0.6667, 0.3583], ["N", 0.8333, 1.0, 0.3583], ["N", 0.6667, 0.1667, 0.3583], ["N", 0.8333, 0.5, 0.3583], ["N", 0.0, 0.8333, 0.3583], ["N", 1.0, 0.3333, 0.3583], ["H", 0.3333, 1.0, 0.3369], ["H", 0.1667, 0.1667, 0.3369], ["H", 0.3333, 0.5, 0.3369], ["H", 0.5, 0.8333, 0.3369], ["H", 0.6667, 0.6667, 0.3369], ["H", 0.6667, 0.1667, 0.3369], ["H", 0.8333, 0.5, 0.3369], ["H", 0.0, 0.8333, 0.3369], ["H", 1.0, 0.3333, 0.3369], ["Ga", 0.9979, 0.5005, 0.0011], ["Ga", 0.1632, 0.8308, 0.0011], ["Ga", 0.9998, 0.9956, 0.0007], ["Ga", 0.1624, 0.3275, 0.0008], ["Ga", 0.3337, 0.6693, 1.0], ["Ga", 0.3357, 0.1694, 0.0012], ["Ga", 0.4964, 0.4987, 0.0005], ["Ga", 0.6649, 0.8314, 0.9988], ["Ga", 0.4953, 0.9992, 0.9978], ["Ga", 0.6628, 0.3289, 0.9996], ["Ga", 0.8297, 0.6629, 0.0023], ["Ga", 0.8316, 0.1653, 0.9995], ["N", 0.1667, 0.6664, 0.0139], ["N", 0.3319, 0.9995, 0.0133], ["N", 0.1651, 0.1639, 0.014], ["N", 0.3293, 0.4981, 0.013], ["N", 0.4998, 0.8351, 0.0129], ["N", 0.5011, 0.3357, 0.0141], ["N", 0.6618, 0.6654, 0.0137], ["N", 0.8327, 0.9983, 0.0126], ["N", 0.6639, 0.163, 0.0127], ["N", 0.8295, 0.495, 0.0142], ["N", 0.9969, 0.8302, 0.0146], ["N", 0.9976, 0.3309, 0.0135], ["Ga", 0.167, 0.6667, 0.0548], ["Ga", 0.3339, 0.9999, 0.0544], ["Ga", 0.1665, 0.1662, 0.0549], ["Ga", 0.3329, 0.5, 0.0544], ["Ga", 0.5003, 0.8343, 0.054], ["Ga", 0.5007, 0.3341, 0.0548], ["Ga", 0.6656, 0.6669, 0.0547], ["Ga", 0.833, 0.9996, 0.0541], ["Ga", 0.6661, 0.1659, 0.054], ["Ga", 0.8327, 0.4988, 0.0549], ["Ga", 0.9999, 0.8332, 0.0552], ["Ga", 0.9994, 0.3327, 0.0546], ["N", 0.0, 0.5, 0.0681], ["N", 0.1667, 0.8333, 0.0681], ["N", 0.0, 0.0, 0.0681], ["N", 0.1667, 0.3333, 0.0681], ["N", 0.3333, 0.6667, 0.0681], ["N", 0.3333, 0.1667, 0.0681], ["N", 0.5, 0.5, 0.0681], ["N", 0.6667, 0.8333, 0.0681], ["N", 0.5, 0.0, 0.0681], ["N", 0.6667, 0.3333, 0.0681], ["N", 0.8333, 0.6667, 0.0681], ["N", 0.8333, 0.1667, 0.0681], ["Ga", 0.0, 0.5, 0.1093], ["Ga", 0.1667, 0.8333, 0.1093], ["Ga", 0.0, 0.0, 0.1093], ["Ga", 0.1667, 0.3333, 0.1093], ["Ga", 0.3333, 0.6667, 0.1093], ["Ga", 0.3333, 0.1667, 0.1093], ["Ga", 0.5, 0.5, 0.1093], ["Ga", 0.6667, 0.8333, 0.1093], ["Ga", 0.5, 0.0, 0.1093], ["Ga", 0.6667, 0.3333, 0.1093], ["Ga", 0.8333, 0.6667, 0.1093], ["Ga", 0.8333, 0.1667, 0.1093], ["N", 0.1667, 0.6667, 0.1228], ["N", 0.3333, 1.0, 0.1228], ["N", 0.1667, 0.1667, 0.1228], ["N", 0.3333, 0.5, 0.1228], ["N", 0.5, 0.8333, 0.1228], ["N", 0.5, 0.3333, 0.1228], ["N", 0.6667, 0.6667, 0.1228], ["N", 0.8333, 1.0, 0.1228], ["N", 0.6667, 0.1667, 0.1228], ["N", 0.8333, 0.5, 0.1228], ["N", 0.0, 0.8333, 0.1228], ["N", 1.0, 0.3333, 0.1228], ["Ga", 0.1667, 0.6667, 0.1639], ["Ga", 0.3333, 1.0, 0.1639], ["Ga", 0.1667, 0.1667, 0.1639], ["Ga", 0.3333, 0.5, 0.1639], ["Ga", 0.5, 0.8333, 0.1639], ["Ga", 0.5, 0.3333, 0.1639], ["Ga", 0.6667, 0.6667, 0.1639], ["Ga", 0.8333, 1.0, 0.1639], ["Ga", 0.6667, 0.1667, 0.1639], ["Ga", 0.8333, 0.5, 0.1639], ["Ga", 0.0, 0.8333, 0.1639], ["Ga", 1.0, 0.3333, 0.1639], ["N", 0.0, 0.5, 0.1774], ["N", 0.1667, 0.8333, 0.1774], ["N", 0.0, 0.0, 0.1774], ["N", 0.1667, 0.3333, 0.1774], ["N", 0.3333, 0.6667, 0.1774], ["N", 0.3333, 0.1667, 0.1774], ["N", 0.5, 0.5, 0.1774], ["N", 0.6667, 0.8333, 0.1774], ["N", 0.5, 0.0, 0.1774], ["N", 0.6667, 0.3333, 0.1774], ["N", 0.8333, 0.6667, 0.1774], ["N", 0.8333, 0.1667, 0.1774], ["Ga", 0.0, 0.5, 0.2186], ["Ga", 0.1667, 0.8333, 0.2186], ["Ga", 0.0, 0.0, 0.2186], ["Ga", 0.1667, 0.3333, 0.2186], ["Ga", 0.3333, 0.6667, 0.2186], ["Ga", 0.3333, 0.1667, 0.2186], ["Ga", 0.5, 0.5, 0.2186], ["Ga", 0.6667, 0.8333, 0.2186], ["Ga", 0.5, 0.0, 0.2186], ["Ga", 0.6667, 0.3333, 0.2186], ["Ga", 0.8333, 0.6667, 0.2186], ["Ga", 0.8333, 0.1667, 0.2186], ["N", 0.1667, 0.6667, 0.2321], ["N", 0.3333, 1.0, 0.2321], ["N", 0.1667, 0.1667, 0.2321], ["N", 0.3333, 0.5, 0.2321], ["N", 0.5, 0.8333, 0.2321], ["N", 0.5, 0.3333, 0.2321], ["N", 0.6667, 0.6667, 0.2321], ["N", 0.8333, 1.0, 0.2321], ["N", 0.6667, 0.1667, 0.2321], ["N", 0.8333, 0.5, 0.2321], ["N", 0.0, 0.8333, 0.2321], ["N", 1.0, 0.3333, 0.2321], ["H", 0.3333, 1.0, 0.2535], ["H", 0.1667, 0.1667, 0.2535], ["H", 0.3333, 0.5, 0.2535], ["H", 0.5, 0.8333, 0.2535], ["H", 0.6667, 0.6667, 0.2535], ["H", 0.6667, 0.1667, 0.2535], ["H", 0.8333, 0.5, 0.2535], ["H", 0.0, 0.8333, 0.2535], ["H", 1.0, 0.3333, 0.2535], ["O", 0.3488, 0.1861, 0.9628], ["O", 0.0851, 0.6931, 0.6829], ["O", 0.2993, 0.0128, 0.9143], ["O", 0.1611, 0.5342, 0.9116], ["Zn", 0.3175, 0.8633, 0.8457], ["La", 0.534, 0.4554, 0.8836], ["La", 0.0142, 0.9527, 0.8712], ["Zn", 0.1689, 0.4996, 0.6476], ["O", 0.8627, 0.7774, 0.7463], ["O", 0.7629, 0.9902, 0.678], ["O", 0.0137, 0.5159, 0.6263], ["Zn", 0.8215, 0.0913, 0.8858], ["Zn", 0.561, 0.8391, 0.8875], ["O", 0.5955, 0.7911, 0.7274], ["O", 0.5416, 0.2278, 0.8912], ["Zn", 0.298, 0.1575, 0.696], ["Zn", 0.1975, 0.2863, 0.8369], ["Zn", 0.6101, 0.1407, 0.8644], ["O", 0.183, 0.702, 0.8218], ["O", 0.6107, 0.5703, 0.8419], ["Zn", 0.124, 0.3106, 0.8973], ["O", 0.8093, 0.0689, 0.7864], ["O", 0.4921, 0.0359, 0.8327], ["Zn", 0.0138, 0.673, 0.6457], ["O", 0.7283, 0.2977, 0.7686], ["Zn", 0.336, 0.8421, 0.6484], ["O", 0.6653, 0.8298, 0.6293], ["O", 0.0138, 0.9898, 0.9612], ["O", 0.1078, 0.1493, 0.7663], ["Zn", 0.659, 0.9932, 0.9451], ["La", 0.9361, 0.9372, 0.7916], ["O", 0.731, 0.5081, 0.9107], ["O", 0.2728, 0.4816, 0.7438], ["O", 0.491, 0.9958, 0.9587], ["O", 0.9368, 0.5434, 0.86], ["O", 0.5495, 0.4788, 0.7807], ["Zn", 0.3329, 0.3402, 0.6458], ["O", 0.0263, 0.1141, 0.8329], ["O", 0.333, 0.169, 0.6287], ["Zn", 0.9578, 0.7988, 0.9447], ["O", 0.1798, 0.8452, 0.6287], ["O", 0.9921, 0.3665, 0.6708], ["La", 0.2449, 0.7786, 0.9235], ["O", 0.2954, 0.4507, 0.8073], ["O", 0.6524, 0.3224, 0.9607], ["O", 0.4057, 0.8173, 0.7769], ["Zn", 0.658, 0.4964, 0.9485], ["Zn", 0.1916, 0.3471, 0.7731], ["O", 0.7451, 0.8944, 0.8715], ["O", 0.0615, 0.6073, 0.7566], ["O", 0.542, 0.541, 0.7013], ["O", 0.1486, 0.8329, 0.9626], ["Zn", 0.9931, 0.6746, 0.829], ["O", 0.3728, 0.2807, 0.8444], ["Zn", 0.2424, 0.0688, 0.7622], ["Zn", 0.5018, 0.1668, 0.6446], ["Zn", 0.3267, 0.3248, 0.943], ["O", 0.1662, 0.3329, 0.6292], ["O", 0.681, 0.3315, 0.6311], ["O", 0.3321, 0.6769, 0.6301], ["O", 0.807, 0.4396, 0.7057], ["Zn", 0.159, 0.0014, 0.6415], ["Zn", 0.9024, 0.1868, 0.8193], ["O", 0.3333, 0.6662, 0.9606], ["Zn", 0.8277, 0.822, 0.6467], ["O", 0.8151, 0.7374, 0.6834], ["Zn", 0.7128, 0.7146, 0.7182], ["La", 0.042, 0.8361, 0.7087], ["La", 0.0718, 0.5028, 0.7113], ["O", 0.2804, 0.0241, 0.7248], ["La", 0.4808, 0.6617, 0.7657], ["O", 0.9286, 0.2579, 0.725], ["O", 0.8348, 0.1661, 0.6278], ["O", 0.1087, 0.0152, 0.6791], ["Zn", 0.4989, 0.1193, 0.9278], ["Zn", 0.7182, 0.6106, 0.8033], ["O", 0.4528, 0.8901, 0.6815], ["Zn", 0.5823, 0.3337, 0.7733], ["Zn", 0.6547, 0.9676, 0.7099], ["O", 0.8644, 0.5715, 0.7978], ["O", 0.9114, 0.7973, 0.8347], ["O", 0.4162, 0.1549, 0.7845], ["Zn", 0.2986, 0.5845, 0.882], ["O", 0.2562, 0.2944, 0.6838], ["O", 0.2344, 0.9909, 0.8531], ["O", 0.8451, 0.6631, 0.6302], ["Zn", 0.2019, 0.0213, 0.9473], ["La", 0.6796, 0.477, 0.6737], ["O", 0.2803, 0.5597, 0.6839], ["O", 0.0079, 0.5008, 0.9626], ["Zn", 0.6716, 0.0049, 0.6443], ["La", 0.8396, 0.3666, 0.9314], ["Zn", 0.3399, 0.4499, 0.7089], ["O", 0.7977, 0.1988, 0.8505], ["O", 0.0003, 0.0988, 0.9048], ["Zn", 0.7056, 0.7771, 0.8401], ["O", 0.6022, 0.08, 0.7312], ["La", 0.5782, 0.0447, 0.7829], ["La", 0.5018, 0.6994, 0.6692], ["O", 0.5025, 0.5019, 0.6337], ["O", 0.1551, 0.3131, 0.9607], ["Zn", 0.8939, 0.621, 0.8896], ["O", 0.3653, 0.7853, 0.8778], ["Zn", 0.4438, 0.0289, 0.7057], ["O", 0.484, 0.6387, 0.9017], ["O", 0.9312, 0.2868, 0.8995], ["Zn", 0.4583, 0.4379, 0.8174], ["O", 0.5061, 0.0069, 0.6282], ["O", 0.4892, 0.4971, 0.96], ["O", 0.0222, 0.363, 0.7971], ["Zn", 0.7513, 0.2724, 0.7256], ["Zn", 0.4988, 0.6688, 0.9425], ["Zn", 0.9814, 0.132, 0.9439], ["O", 0.3017, 0.3068, 0.9027], ["Zn", 0.9329, 0.1806, 0.7581], ["Zn", 0.9522, 0.3834, 0.8641], ["O", 0.6302, 0.0287, 0.9057], ["Zn", 0.1681, 0.4879, 0.9498], ["Zn", 0.1726, 0.5227, 0.8199], ["O", 0.1616, 0.423, 0.8588], ["Zn", 0.8576, 0.3425, 0.6429], ["Zn", 0.2151, 0.7665, 0.7802], ["Zn", 0.338, 0.1372, 0.882], ["O", 0.8332, 0.1613, 0.9597], ["Zn", 0.9478, 0.6888, 0.7648], ["La", 0.9976, 0.1617, 0.6677], ["O", 0.018, 0.7894, 0.9071], ["O", 0.6565, 0.8296, 0.9597], ["O", 0.8182, 0.6509, 0.9643], ["O", 0.688, 0.7721, 0.7996], ["O", 0.4884, 0.2052, 0.6831], ["O", 0.985, 0.9909, 0.6285], ["Zn", 0.3656, 0.1168, 0.8237], ["O", 0.119, 0.8783, 0.7787], ["Zn", 0.9149, 0.4379, 0.7798]]}, "definitions": "The barrier for holes is the channel's valence edge less the insulator's, and that for electrons is the insulator's conduction edge less the channel's. By our own rule, the glass's valence edge passes over one filled level for every 20 anions, which in oxides usually puts it 0.2 to 0.7 eV under the highest, and with nitrogen can put it further. Its conduction edge passes over up to as many empty levels that are spread over fewer than ten atoms.", "run_times": ["r²SCAN and HSE06 on the channel's crystal (4 atoms): 11 s on 16 vCPUs (Intel Xeon).", "melt, quench and vibrations of the glass with PET-MAD, 6 runs (126 atoms): 1,980 to 3,028 s each on 4 vCPUs (AMD EPYC).", "r²SCAN relaxation of the glass in the DFT code, 6 runs (126 atoms): 146 to 790 s each on 16 vCPUs (AMD EPYC).", "levels of the glass in the DFT code, once with HSE06 and twice with dielectric-dependent PBE0, 6 runs (126 atoms): 514 to 876 s each on 16 vCPUs (AMD EPYC).", "melt and quench of the insulator on the channel with PET-MAD, 10 runs (303 atoms): 1,223 to 1,751 s each on 16 vCPUs (AMD EPYC).", "r²SCAN relaxation of the stack in the DFT code, 10 runs (393 atoms): 594 to 1,675 s each on 16 vCPUs (Intel Xeon)."]}